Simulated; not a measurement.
{"formula": "Dy", "space_group": "P6_3/mmc", "property": "sound speeds, the Debye temperature, and rough estimates of the thermal conductivity", "method": {"name": "Christoffel's equation for sound, starting from the crystal as relaxed in r²SCAN", "program": "VASP 6.6.1", "run_in": "r²SCAN", "by_quantity": ["Debye temperature, longitudinal speed of sound, transverse speed of sound: r²SCAN, from the elastic constants"], "in_general": "The elastic constants, from strained cells in the ground state's own method, give the speeds and the Debye temperature. Cahill's model gives the conductivity of a glass, and Slack's formula a rough one for the crystal, with no scattering calculated and the anharmonicity guessed from Poisson's ratio. In our test on 51 measured crystals, with r²SCAN's elastic constants, Slack's was typically off by a factor of 2.6, either way. The ground state's own program gives the stresses. Our own scripts fit the elastic constants to them, and apply the published formulas.", "caveats": ["Our PAW files hold the 4f electrons of Dy in the core, as those of a trivalent ion, so its 4f moments and levels are left out unless a method treats that shell by name."]}, "values": {"longitudinal_sound_speed_of_a_polycrystal_in_km/s": 3.13, "shear_sound_speed_of_a_polycrystal_in_km/s": 1.88, "Debye_mean_of_the_sound_speeds_in_km/s": 2.08, "highest_sound_speed_in_any_direction_in_km/s": 3.22, "lowest_sound_speed_in_any_direction_in_km/s": 1.82, "acoustic_impedance_of_a_polycrystal_in_MRayl": 26.0, "Debye_temperature_from_the_elastic_constants_in_K": 194, "least_lattice_thermal_conductivity_at_300_K_by_Cahill's_model_in_W/(m_K)": 0.37, "lattice_thermal_conductivity_at_300_K_by_Slack's_formula_in_W/(m_K)": null}, "structure": {"cell": {"a": 3.604, "c": 5.759}, "sites": [["Dy", "2c", "1/3", "2/3", 0.25]], "relaxed_in": "r²SCAN", "starting_structure": "a measured one from the Crystallography Open Database"}, "notes_on_the_results": {"notes": ["Sound, from the elastic constants by VASP's r²SCAN: in a polycrystal 3.13 km/s lengthwise and 1.88 in shear, from a bulk modulus of 42.3 GPa, a shear modulus of 29.4 GPa and a density of 8.33 g/cm³. Its acoustic impedance is 26.0 MRayl.", "The three waves' speeds in km/s are 3.19, 1.83 and 1.82 along a; 3.22, 1.82 and 1.82 along c. Over all directions they range from 1.82 to 3.22.", "Debye temperature: 194 K, from a mean speed of 2.08 km/s, which is over the single crystal's directions and weights the slowest waves most.", "Cahill's model gives 0.37 W/(m K) at 300 K for the conductivity that its lattice would have as a glass, which is roughly the least that it could have.", "In r²SCAN it is a metal, whose electrons carry and scatter heat, so Slack's estimate is left out."]}, "run_times": {"this_calculation": ["The learned potential PET-OMat, finite-difference Hessian to precondition DFT's relaxation, 5 runs (2 atoms): 1 to 12 s each on 4 vCPUs (AMD EPYC), summing to 27 s.", "VASP, r²SCAN relaxation in a fixed cell for the elastic constants, 3 runs (2 atoms, 7,406 k-points, spin-polarised, 1 step): 2.7 to 3.2 min each on 16 vCPUs (AMD EPYC), summing to 9.0 min.", "VASP, r²SCAN relaxation in a fixed cell for the elastic constants, 2 runs (2 atoms, 7,406 k-points, spin-polarised, 3 steps): 26 min each on 32 vCPUs.", "Together these used 30 vCPU-hours."]}}